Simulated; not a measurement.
{"formula": "Li3CeSc2Se6", "space_group": "C2/m", "property": "magnetic ordering temperature, exchange couplings and magnons", "method": {"name": "r²SCAN fit to collinear orders' energies, with a classical Monte Carlo", "program": "The DFT code and UppASD 6.0.2", "known_error": "Our tests had too few crystals with such spins to give its error."}, "notes": ["These values belong to the calculated collinear order, which may well not be the real one, and another order would have others.", "The couplings are from the energies of collinear orders, with the relaxed crystal held. 10 runs were made, in cells of up to 24 atoms. The k-meshes have 40 to 50 points.", "The Curie–Weiss temperature is much rougher than an ordering temperature, and can have the wrong sign where couplings compete.", "With the same couplings, quantum spins S would have mean-field and Curie–Weiss temperatures (S + 1)/S times as large as these classical ones.", "The remaining notes are on the crystal's structure and ground state.", "r²SCAN leaves the 4f electron of trivalent Ce at the Fermi level, which can make an insulator a metal. A partly filled 4f shell has several states in r²SCAN, and a calculation can end in one that is up to 0.1 eV per atom above the lowest.", "Beside the open 4f shell of trivalent Ce, Eu or Yb, the gap in r²SCAN usually opens at the 4f levels, and was 4 to 8 times too narrow in our tests on five oxides.", "r²SCAN can choose the wrong magnetic order, or give one to a crystal that really has none."], "caution": "Some of these results are doubtful; see the notes after them.", "values": {"curie_temperature_K": null}, "structure": {"cell": {"a": 6.923, "b": 11.999, "c": 6.838, "beta": 109.72}, "sites": [["Li", "2a", 0, 0, 0], ["Li", "4g", 0, 0.3315, 0], ["Ce", "2d", 0, 0.5, 0.5], ["Sc", "4h", 0, 0.1668, 0.5], ["Se", "4i", 0.227, 0, 0.7481], ["Se", "8j", 0.2406, 0.1778, 0.2551]], "relaxed_in": "r²SCAN", "starting_structure": "a calculated one from the Alexandria database"}, "ground_state": {"method": "r²SCAN", "program": "dft", "energy_above_hull_meV_per_atom": 16, "magnetic_order": "ferromagnetic", "kind_of_order_is_decided_in_this_method": false}, "notes_on_the_results": {"notes": ["Those differ slightly, which adds to the error of any difference between the runs, and can by itself fail a check.", "Because of the f moments of Ce, none of the figures below is given as a value.", "They are fitted to E = −Σ J e·e over pairs of unit vectors, so a positive J favours parallel spins. There are 5 couplings, out to 8.9 Å, which take in those of longer bonds. They have as many terms as there are energies, so nothing tests the fit. The spins are Ce 1.0 μB, by the orders' net moments. Spin–orbit coupling is left out, and the functional describes the f moments of Ce badly, so what follows may be far from the truth.", "The chief couplings in meV, each with the first atom's number of such neighbours: Ce–Ce +0.01 (2 at 6.84 Å), +0.09 (6 at 6.93 Å), −0.01 (2 at 7.92 Å), 0.00 (4 at 8.87 Å).", "All of one atom's couplings add up to: Ce +0.55 meV.", "In the model this order is stable against every small turn, so no spiral, canting or other order lies lower.", "In a classical Monte Carlo (UppASD) it orders at 1.1 K, against 2.1 K in mean field. In one direction the order has next to no stiffness, so the Monte Carlo's figure depends much on the shape of the sample that was simulated, and isn't given as a value. The Curie–Weiss temperature is +2.1 K for these classical spins.", "Magnons, by UppASD's linear spin-wave theory without anisotropy: their band is 1.7 meV wide, and some spins twist almost freely, at least in one direction, so no stiffness is given for the long waves.", "The remaining notes are on the crystal's structure and ground state.", "The magnetic order is undecided, since the lowest states are too close to rank with confidence."]}, "run_times": {"this_property": ["r²SCAN single point, 6 runs (24 atoms, 40 k-points, spin-polarised): 35 to 94 s each on 16 vCPUs (Intel Xeon), summing to 6.6 min.", "r²SCAN single point, 4 runs (24 atoms, spin-polarised): from 38 s to 80 s (both of those: 48 k-points) on 16 vCPUs (Intel Xeon), summing to 4.0 min.", "UppASD, classical Heisenberg Monte Carlo temperature scan with the model's ground state and spin waves (1 spin and 7 couplings per cell, supercells of some thousands of spins): 22 s on 16 vCPUs (AMD EPYC).", "Together these used 2.9 vCPU-hours."]}}